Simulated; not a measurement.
{"material": "amorphous Y₀.₇Ge₀.₃O₁.₆₅ on GaN", "family": "amorphous insulators on GaN and silicon carbide", "design": {"channel": "GaN", "host": "Y", "guest": "Ge", "share": 0.3, "nitrogen": 0}, "what": "one periodic stack of amorphous Y₀.₇Ge₀.₃O₁.₆₅ and GaN(0001), with two interfaces", "formula": "Ga120Y28Ge12H18N120O75", "method": "Quenched from the melt with the learned potential PET-MAD, and partly relaxed in r²SCAN with the channel's inner planes held. The barriers use this stack's line-up, HSE06 edges for the channel, and dielectric-dependent PBE0 edges for the vibrating glass. The channel is two mirrored halves, whose backs are capped with hydrogen and face each other across a gap.", "check_against_measurements": {"summary": "Barriers for holes were compared with 18 photoemission values from three groups, mostly of simple oxides on GaN. A change of insulator within one group's values was 0.63 eV off, against 1.03 eV for predicting no change, but among the metal oxides alone it was hardly better than predicting no change. Barriers for electrons failed the same check (1.6 eV off, no better than no change), and oxynitrides, the interface's own dipole and the other properties are unchecked.", "properties": {"barrier for holes": {"bar": "missed, with an error in a change of 0.63 eV, where 0.5 was allowed and predicting no change gives 1.03", "least_change_taken_as_resolved": "0.65 eV"}}, "failed": {"barrier for electrons": "an error in a change of 1.63 eV, against a bar of 0.50 and 1.60 for predicting no change"}}, "known_limit": "Against 12 measured cases on GaN and SiC, ten of this method's conduction edges were within about 0.8 eV, as often high as low. MgO's was about 3 eV too low, and that of an oxide of Al and Ti 1.5 eV too high. So a change in the barrier for electrons between insulators was no better than predicting none.", "caveats": ["By our own rule, a cell is partly crystallised if its cations' strongest Bragg peak is over half a perfect crystal's. Glassy ones have 0.15 to 0.4 of it, and some lie between.", "The hybrid's gaps of these glasses can miss those of real films by about 2 eV either way. Silica's is 9.9 eV against a measured 8.9 (Afanas'ev and Stesmans, 2000), and MgO's barriers on GaN are 2.3 eV for holes and 0.1 for electrons, against a measured 1.2 and 2.8 (Supardan and colleagues, 2019)."], "quench_ps": 13.8, "partly_crystallised": false, "strongest_bragg_peak_of_the_cations": 0.191, "barriers_ev": {"electrons": 1.45, "holes": 1.284}, "r2scan_gap_at_one_k_point_ev": 2.354, "largest_force_left_ev_angstrom": 0.027, "structure_from_learned_potential": {"lattice_angstrom": [[9.567, 5.524, 0.0], [-9.567, 5.524, 0.0], [0.0, 0.0, 45.909]], "sites_fractional": [["Ga", 0.0008, 0.4997, 0.6096], ["Ga", 0.1667, 0.8328, 0.6111], ["Ga", 0.0016, 0.0022, 0.614], ["Ga", 0.1614, 0.3317, 0.6082], ["Ga", 0.3305, 0.6648, 0.6107], ["Ga", 0.3334, 0.1733, 0.6108], ["Ga", 0.4996, 0.4984, 0.6099], ["Ga", 0.6642, 0.8325, 0.6109], ["Ga", 0.4971, 0.0037, 0.6113], ["Ga", 0.6708, 0.3387, 0.6118], ["Ga", 0.832, 0.6723, 0.6117], ["Ga", 0.8334, 0.1661, 0.6092], ["N", 0.167, 0.6665, 0.5969], ["N", 0.3316, 0.0031, 0.5977], ["N", 0.1636, 0.1651, 0.5966], ["N", 0.3321, 0.4993, 0.5967], ["N", 0.4978, 0.8358, 0.5981], ["N", 0.5033, 0.3354, 0.5966], ["N", 0.664, 0.6678, 0.5966], ["N", 0.8323, 0.997, 0.598], ["N", 0.665, 0.1673, 0.5978], ["N", 0.8365, 0.5061, 0.5974], ["N", 0.0025, 0.8371, 0.598], ["N", 0.9955, 0.3332, 0.5951], ["Ga", 0.1667, 0.6666, 0.5544], ["Ga", 0.333, 0.0004, 0.5549], ["Ga", 0.1658, 0.1654, 0.5545], ["Ga", 0.3336, 0.5, 0.5543], ["Ga", 0.5, 0.8338, 0.5549], ["Ga", 0.5006, 0.3335, 0.5544], ["Ga", 0.6667, 0.6667, 0.5544], ["Ga", 0.834, 0.9992, 0.555], ["Ga", 0.6662, 0.167, 0.5548], ["Ga", 0.8336, 0.5009, 0.5549], ["Ga", 0.0004, 0.8341, 0.5553], ["Ga", 0.9993, 0.3335, 0.5534], ["N", 0.0, 0.5, 0.5406], ["N", 0.1667, 0.8333, 0.5406], ["N", 0.0, 0.0, 0.5406], ["N", 0.1667, 0.3333, 0.5406], ["N", 0.3333, 0.6667, 0.5406], ["N", 0.3333, 0.1667, 0.5406], ["N", 0.5, 0.5, 0.5406], ["N", 0.6667, 0.8333, 0.5406], ["N", 0.5, 0.0, 0.5406], ["N", 0.6667, 0.3333, 0.5406], ["N", 0.8333, 0.6667, 0.5406], ["N", 0.8333, 0.1667, 0.5406], ["Ga", 0.0, 0.5, 0.498], ["Ga", 0.1667, 0.8333, 0.498], ["Ga", 0.0, 0.0, 0.498], ["Ga", 0.1667, 0.3333, 0.498], ["Ga", 0.3333, 0.6667, 0.498], ["Ga", 0.3333, 0.1667, 0.498], ["Ga", 0.5, 0.5, 0.498], ["Ga", 0.6667, 0.8333, 0.498], ["Ga", 0.5, 0.0, 0.498], ["Ga", 0.6667, 0.3333, 0.498], ["Ga", 0.8333, 0.6667, 0.498], ["Ga", 0.8333, 0.1667, 0.498], ["N", 0.1667, 0.6667, 0.4841], ["N", 0.3333, 1.0, 0.4841], ["N", 0.1667, 0.1667, 0.4841], ["N", 0.3333, 0.5, 0.4841], ["N", 0.5, 0.8333, 0.4841], ["N", 0.5, 0.3333, 0.4841], ["N", 0.6667, 0.6667, 0.4841], ["N", 0.8333, 1.0, 0.4841], ["N", 0.6667, 0.1667, 0.4841], ["N", 0.8333, 0.5, 0.4841], ["N", 0.0, 0.8333, 0.4841], ["N", 1.0, 0.3333, 0.4841], ["Ga", 0.1667, 0.6667, 0.4414], ["Ga", 0.3333, 1.0, 0.4414], ["Ga", 0.1667, 0.1667, 0.4414], ["Ga", 0.3333, 0.5, 0.4414], ["Ga", 0.5, 0.8333, 0.4414], ["Ga", 0.5, 0.3333, 0.4414], ["Ga", 0.6667, 0.6667, 0.4414], ["Ga", 0.8333, 1.0, 0.4414], ["Ga", 0.6667, 0.1667, 0.4414], ["Ga", 0.8333, 0.5, 0.4414], ["Ga", 0.0, 0.8333, 0.4414], ["Ga", 1.0, 0.3333, 0.4414], ["N", 0.0, 0.5, 0.4275], ["N", 0.1667, 0.8333, 0.4275], ["N", 0.0, 0.0, 0.4275], ["N", 0.1667, 0.3333, 0.4275], ["N", 0.3333, 0.6667, 0.4275], ["N", 0.3333, 0.1667, 0.4275], ["N", 0.5, 0.5, 0.4275], ["N", 0.6667, 0.8333, 0.4275], ["N", 0.5, 0.0, 0.4275], ["N", 0.6667, 0.3333, 0.4275], ["N", 0.8333, 0.6667, 0.4275], ["N", 0.8333, 0.1667, 0.4275], ["Ga", 0.0, 0.5, 0.3849], ["Ga", 0.1667, 0.8333, 0.3849], ["Ga", 0.0, 0.0, 0.3849], ["Ga", 0.1667, 0.3333, 0.3849], ["Ga", 0.3333, 0.6667, 0.3849], ["Ga", 0.3333, 0.1667, 0.3849], ["Ga", 0.5, 0.5, 0.3849], ["Ga", 0.6667, 0.8333, 0.3849], ["Ga", 0.5, 0.0, 0.3849], ["Ga", 0.6667, 0.3333, 0.3849], ["Ga", 0.8333, 0.6667, 0.3849], ["Ga", 0.8333, 0.1667, 0.3849], ["N", 0.1667, 0.6667, 0.3709], ["N", 0.3333, 1.0, 0.3709], ["N", 0.1667, 0.1667, 0.3709], ["N", 0.3333, 0.5, 0.3709], ["N", 0.5, 0.8333, 0.3709], ["N", 0.5, 0.3333, 0.3709], ["N", 0.6667, 0.6667, 0.3709], ["N", 0.8333, 1.0, 0.3709], ["N", 0.6667, 0.1667, 0.3709], ["N", 0.8333, 0.5, 0.3709], ["N", 0.0, 0.8333, 0.3709], ["N", 1.0, 0.3333, 0.3709], ["H", 0.3333, 1.0, 0.3487], ["H", 0.1667, 0.1667, 0.3487], ["H", 0.3333, 0.5, 0.3487], ["H", 0.5, 0.8333, 0.3487], ["H", 0.6667, 0.6667, 0.3487], ["H", 0.6667, 0.1667, 0.3487], ["H", 0.8333, 0.5, 0.3487], ["H", 0.0, 0.8333, 0.3487], ["H", 1.0, 0.3333, 0.3487], ["Ga", 0.0023, 0.4947, 0.0023], ["Ga", 0.1715, 0.8333, 0.002], ["Ga", 0.9988, 0.9978, 0.0012], ["Ga", 0.1729, 0.3407, 0.9988], ["Ga", 0.3358, 0.6702, 0.9971], ["Ga", 0.3345, 0.1635, 0.9996], ["Ga", 0.5013, 0.4967, 0.9982], ["Ga", 0.667, 0.8298, 0.0003], ["Ga", 0.5088, 0.0027, 0.9986], ["Ga", 0.6711, 0.3339, 0.9992], ["Ga", 0.8403, 0.6653, 0.0041], ["Ga", 0.8379, 0.1612, 0.0012], ["N", 0.1693, 0.6652, 0.0146], ["N", 0.3389, 0.9996, 0.0135], ["N", 0.1679, 0.1678, 0.0128], ["N", 0.3395, 0.505, 0.013], ["N", 0.5029, 0.8339, 0.0133], ["N", 0.5015, 0.3311, 0.0132], ["N", 0.6689, 0.6632, 0.0135], ["N", 0.8325, 0.9938, 0.0153], ["N", 0.673, 0.1684, 0.0137], ["N", 0.8353, 0.4961, 0.0154], ["N", 0.0058, 0.8362, 0.015], ["N", 0.0032, 0.3294, 0.0143], ["Ga", 0.1679, 0.6664, 0.0567], ["Ga", 0.3348, 0.0005, 0.0563], ["Ga", 0.1673, 0.1676, 0.056], ["Ga", 0.3345, 0.5014, 0.0557], ["Ga", 0.4998, 0.8333, 0.0559], ["Ga", 0.5005, 0.3336, 0.0559], ["Ga", 0.6659, 0.666, 0.0565], ["Ga", 0.8329, 0.999, 0.0572], ["Ga", 0.6672, 0.1669, 0.0562], ["Ga", 0.833, 0.4983, 0.0574], ["Ga", 0.0014, 0.8345, 0.0574], ["Ga", 0.0008, 0.3325, 0.0568], ["N", 0.0, 0.5, 0.0705], ["N", 0.1667, 0.8333, 0.0705], ["N", 0.0, 0.0, 0.0705], ["N", 0.1667, 0.3333, 0.0705], ["N", 0.3333, 0.6667, 0.0705], ["N", 0.3333, 0.1667, 0.0705], ["N", 0.5, 0.5, 0.0705], ["N", 0.6667, 0.8333, 0.0705], ["N", 0.5, 0.0, 0.0705], ["N", 0.6667, 0.3333, 0.0705], ["N", 0.8333, 0.6667, 0.0705], ["N", 0.8333, 0.1667, 0.0705], ["Ga", 0.0, 0.5, 0.1131], ["Ga", 0.1667, 0.8333, 0.1131], ["Ga", 0.0, 0.0, 0.1131], ["Ga", 0.1667, 0.3333, 0.1131], ["Ga", 0.3333, 0.6667, 0.1131], ["Ga", 0.3333, 0.1667, 0.1131], ["Ga", 0.5, 0.5, 0.1131], ["Ga", 0.6667, 0.8333, 0.1131], ["Ga", 0.5, 0.0, 0.1131], ["Ga", 0.6667, 0.3333, 0.1131], ["Ga", 0.8333, 0.6667, 0.1131], ["Ga", 0.8333, 0.1667, 0.1131], ["N", 0.1667, 0.6667, 0.1271], ["N", 0.3333, 1.0, 0.1271], ["N", 0.1667, 0.1667, 0.1271], ["N", 0.3333, 0.5, 0.1271], ["N", 0.5, 0.8333, 0.1271], ["N", 0.5, 0.3333, 0.1271], ["N", 0.6667, 0.6667, 0.1271], ["N", 0.8333, 1.0, 0.1271], ["N", 0.6667, 0.1667, 0.1271], ["N", 0.8333, 0.5, 0.1271], ["N", 0.0, 0.8333, 0.1271], ["N", 1.0, 0.3333, 0.1271], ["Ga", 0.1667, 0.6667, 0.1697], ["Ga", 0.3333, 1.0, 0.1697], ["Ga", 0.1667, 0.1667, 0.1697], ["Ga", 0.3333, 0.5, 0.1697], ["Ga", 0.5, 0.8333, 0.1697], ["Ga", 0.5, 0.3333, 0.1697], ["Ga", 0.6667, 0.6667, 0.1697], ["Ga", 0.8333, 1.0, 0.1697], ["Ga", 0.6667, 0.1667, 0.1697], ["Ga", 0.8333, 0.5, 0.1697], ["Ga", 0.0, 0.8333, 0.1697], ["Ga", 1.0, 0.3333, 0.1697], ["N", 0.0, 0.5, 0.1837], ["N", 0.1667, 0.8333, 0.1837], ["N", 0.0, 0.0, 0.1837], ["N", 0.1667, 0.3333, 0.1837], ["N", 0.3333, 0.6667, 0.1837], ["N", 0.3333, 0.1667, 0.1837], ["N", 0.5, 0.5, 0.1837], ["N", 0.6667, 0.8333, 0.1837], ["N", 0.5, 0.0, 0.1837], ["N", 0.6667, 0.3333, 0.1837], ["N", 0.8333, 0.6667, 0.1837], ["N", 0.8333, 0.1667, 0.1837], ["Ga", 0.0, 0.5, 0.2263], ["Ga", 0.1667, 0.8333, 0.2263], ["Ga", 0.0, 0.0, 0.2263], ["Ga", 0.1667, 0.3333, 0.2263], ["Ga", 0.3333, 0.6667, 0.2263], ["Ga", 0.3333, 0.1667, 0.2263], ["Ga", 0.5, 0.5, 0.2263], ["Ga", 0.6667, 0.8333, 0.2263], ["Ga", 0.5, 0.0, 0.2263], ["Ga", 0.6667, 0.3333, 0.2263], ["Ga", 0.8333, 0.6667, 0.2263], ["Ga", 0.8333, 0.1667, 0.2263], ["N", 0.1667, 0.6667, 0.2402], ["N", 0.3333, 1.0, 0.2402], ["N", 0.1667, 0.1667, 0.2402], ["N", 0.3333, 0.5, 0.2402], ["N", 0.5, 0.8333, 0.2402], ["N", 0.5, 0.3333, 0.2402], ["N", 0.6667, 0.6667, 0.2402], ["N", 0.8333, 1.0, 0.2402], ["N", 0.6667, 0.1667, 0.2402], ["N", 0.8333, 0.5, 0.2402], ["N", 0.0, 0.8333, 0.2402], ["N", 1.0, 0.3333, 0.2402], ["H", 0.3333, 1.0, 0.2625], ["H", 0.1667, 0.1667, 0.2625], ["H", 0.3333, 0.5, 0.2625], ["H", 0.5, 0.8333, 0.2625], ["H", 0.6667, 0.6667, 0.2625], ["H", 0.6667, 0.1667, 0.2625], ["H", 0.8333, 0.5, 0.2625], ["H", 0.0, 0.8333, 0.2625], ["H", 1.0, 0.3333, 0.2625], ["Ge", 0.4949, 0.6543, 0.6649], ["Y", 0.9195, 0.668, 0.7472], ["Y", 0.3425, 0.861, 0.7501], ["O", 0.4279, 0.0745, 0.7601], ["Ge", 0.3044, 0.589, 0.7776], ["O", 0.5644, 0.1879, 0.7078], ["Y", 0.2888, 0.6614, 0.859], ["Y", 0.9851, 0.5301, 0.8117], ["Ge", 0.9818, 0.3262, 0.6672], ["O", 0.2633, 0.0235, 0.6923], ["O", 0.5259, 0.0197, 0.9588], ["O", 0.2058, 0.5676, 0.8097], ["O", 0.8344, 0.7573, 0.8533], ["O", 0.1233, 0.3164, 0.6471], ["O", 0.3499, 0.3186, 0.7117], ["O", 0.5066, 0.6855, 0.8488], ["Y", 0.6808, 0.0923, 0.6859], ["O", 0.371, 0.4798, 0.7688], ["O", 0.6876, 0.8242, 0.9595], ["O", 0.6742, 0.3349, 0.9589], ["O", 0.0069, 0.6553, 0.9123], ["O", 0.0029, 0.0116, 0.6543], ["O", 0.6864, 0.3613, 0.6511], ["O", 0.9714, 0.786, 0.7008], ["Y", 0.9578, 0.3733, 0.7368], ["O", 0.0556, 0.1187, 0.8931], ["Y", 0.0257, 0.9042, 0.8819], ["O", 0.7662, 0.748, 0.7421], ["Y", 0.5024, 0.3319, 0.8056], ["O", 0.011, 0.2297, 0.7563], ["O", 0.399, 0.8797, 0.8418], ["O", 0.3578, 0.8436, 0.7021], ["O", 0.3215, 0.1511, 0.9592], ["Y", 0.2198, 0.6034, 0.6963], ["Y", 0.8448, 0.9802, 0.7587], ["O", 0.7652, 0.0379, 0.9114], ["Y", 0.7134, 0.1885, 0.9327], ["O", 0.2316, 0.9396, 0.8952], ["Y", 0.8368, 0.8626, 0.6826], ["O", 0.4022, 0.7676, 0.9003], ["O", 0.1601, 0.8122, 0.9607], ["Ge", 0.1176, 0.9292, 0.7156], ["O", 0.5555, 0.6208, 0.9036], ["Ge", 0.5651, 0.2227, 0.7449], ["O", 0.5006, 0.5098, 0.6508], ["O", 0.7373, 0.5058, 0.8959], ["O", 0.9265, 0.4988, 0.7679], ["Ge", 0.3267, 0.9276, 0.6725], ["O", 0.9817, 0.9936, 0.9599], ["O", 0.2789, 0.2292, 0.7988], ["Ge", 0.8262, 0.9731, 0.9414], ["Ge", 0.8985, 0.5057, 0.8894], ["Ge", 0.81, 0.7236, 0.8151], ["O", 0.9433, 0.7088, 0.7983], ["Y", 0.3464, 0.5373, 0.9274], ["O", 0.0055, 0.4984, 0.962], ["Y", 0.8924, 0.1772, 0.8653], ["O", 0.4652, 0.6386, 0.7021], ["O", 0.487, 0.0155, 0.6532], ["O", 0.8292, 0.6934, 0.6508], ["O", 0.3348, 0.3199, 0.911], ["O", 0.5735, 0.1838, 0.8154], ["Ge", 0.7208, 0.1947, 0.7978], ["O", 0.7132, 0.0391, 0.788], ["Y", 0.2077, 0.2427, 0.7534], ["Y", 0.5168, 0.3305, 0.6801], ["O", 0.2178, 0.5991, 0.746], ["Y", 0.2407, 0.2898, 0.8681], ["O", 0.836, 0.8524, 0.913], ["Y", 0.6056, 0.5489, 0.863], ["O", 0.449, 0.3286, 0.8528], ["O", 0.8633, 0.3345, 0.8956], ["O", 0.6696, 0.544, 0.8168], ["Y", 0.1563, 0.1769, 0.9377], ["O", 0.7681, 0.9893, 0.7102], ["O", 0.009, 0.5752, 0.859], ["O", 0.5142, 0.4964, 0.9577], ["O", 0.4381, 0.7674, 0.778], ["O", 0.5192, 0.1331, 0.9045], ["O", 0.748, 0.8239, 0.7993], ["O", 0.8469, 0.3062, 0.6938], ["O", 0.8595, 0.3012, 0.8212], ["Y", 0.3941, 0.0524, 0.8616], ["O", 0.3447, 0.6549, 0.6515], ["Y", 0.62, 0.8369, 0.8879], ["O", 0.1035, 0.3667, 0.6978], ["Y", 0.4913, 0.2892, 0.9315], ["O", 0.1905, 0.8107, 0.6508], ["O", 0.0693, 0.0569, 0.72], ["Y", 0.1788, 0.2006, 0.6788], ["O", 0.1421, 0.8535, 0.7467], ["O", 0.0195, 0.5776, 0.7105], ["O", 0.5559, 0.3675, 0.758], ["O", 0.1899, 0.3605, 0.9589], ["O", 0.1756, 0.0288, 0.8435], ["Ge", 0.016, 0.6508, 0.9503], ["Y", 0.7108, 0.6469, 0.935], ["O", 0.0565, 0.1901, 0.8351], ["Y", 0.8637, 0.547, 0.6767], ["O", 0.7248, 0.2447, 0.7594], ["Y", 0.579, 0.864, 0.8175], ["O", 0.6425, 0.8147, 0.6529], ["O", 0.6873, 0.509, 0.7054], ["O", 0.0117, 0.4877, 0.6507], ["O", 0.0374, 0.0177, 0.7826], ["O", 0.8411, 0.1305, 0.9614], ["O", 0.7137, 0.995, 0.8533], ["O", 0.3397, 0.2077, 0.6496], ["Ge", 0.1208, 0.0982, 0.8145], ["O", 0.3393, 0.6903, 0.9576], ["Y", 0.5599, 0.5567, 0.7351], ["Y", 0.3512, 0.8885, 0.9307], ["O", 0.8733, 0.6626, 0.9641], ["O", 0.2297, 0.4684, 0.8829], ["O", 0.8414, 0.17, 0.6497]]}, "structure_after_r2scan": {"lattice_angstrom": [[9.567, 5.524, 0.0], [-9.567, 5.524, 0.0], [0.0, 0.0, 45.909]], "sites_fractional": [["Ga", 0.9991, 0.4994, 0.61], ["Ga", 0.1651, 0.8325, 0.6113], ["Ga", 0.0, 0.0019, 0.614], ["Ga", 0.1595, 0.3316, 0.6087], ["Ga", 0.3284, 0.6647, 0.6106], ["Ga", 0.3315, 0.1729, 0.6112], ["Ga", 0.4978, 0.4985, 0.61], ["Ga", 0.662, 0.8318, 0.6108], ["Ga", 0.4951, 0.0033, 0.6117], ["Ga", 0.6688, 0.3387, 0.6122], ["Ga", 0.8306, 0.6723, 0.6119], ["Ga", 0.8315, 0.1656, 0.6097], ["N", 0.1651, 0.6663, 0.5969], ["N", 0.3302, 0.0029, 0.5979], ["N", 0.1623, 0.1656, 0.5968], ["N", 0.3302, 0.4991, 0.5968], ["N", 0.4961, 0.8358, 0.5981], ["N", 0.5013, 0.3353, 0.5968], ["N", 0.6624, 0.6675, 0.5966], ["N", 0.8305, 0.9969, 0.598], ["N", 0.6633, 0.1671, 0.598], ["N", 0.835, 0.5059, 0.5975], ["N", 0.0012, 0.8371, 0.598], ["N", 0.9937, 0.3327, 0.5953], ["Ga", 0.1664, 0.6666, 0.5544], ["Ga", 0.3328, 0.0006, 0.555], ["Ga", 0.1657, 0.1656, 0.5547], ["Ga", 0.3332, 0.4998, 0.5544], ["Ga", 0.4998, 0.834, 0.5549], ["Ga", 0.5004, 0.3335, 0.5546], ["Ga", 0.6665, 0.6667, 0.5545], ["Ga", 0.8337, 0.9993, 0.5551], ["Ga", 0.666, 0.167, 0.5551], ["Ga", 0.8335, 0.5011, 0.555], ["Ga", 0.0002, 0.8343, 0.5554], ["Ga", 0.9991, 0.3335, 0.5537], ["N", 0.0, 0.5, 0.5406], ["N", 0.1667, 0.8333, 0.5406], ["N", 0.0, 0.0, 0.5406], ["N", 0.1667, 0.3333, 0.5406], ["N", 0.3333, 0.6667, 0.5406], ["N", 0.3333, 0.1667, 0.5406], ["N", 0.5, 0.5, 0.5406], ["N", 0.6667, 0.8333, 0.5406], ["N", 0.5, 0.0, 0.5406], ["N", 0.6667, 0.3333, 0.5406], ["N", 0.8333, 0.6667, 0.5406], ["N", 0.8333, 0.1667, 0.5406], ["Ga", 0.0, 0.5, 0.498], ["Ga", 0.1667, 0.8333, 0.498], ["Ga", 0.0, 0.0, 0.498], ["Ga", 0.1667, 0.3333, 0.498], ["Ga", 0.3333, 0.6667, 0.498], ["Ga", 0.3333, 0.1667, 0.498], ["Ga", 0.5, 0.5, 0.498], ["Ga", 0.6667, 0.8333, 0.498], ["Ga", 0.5, 0.0, 0.498], ["Ga", 0.6667, 0.3333, 0.498], ["Ga", 0.8333, 0.6667, 0.498], ["Ga", 0.8333, 0.1667, 0.498], ["N", 0.1667, 0.6667, 0.4841], ["N", 0.3333, 1.0, 0.4841], ["N", 0.1667, 0.1667, 0.4841], ["N", 0.3333, 0.5, 0.4841], ["N", 0.5, 0.8333, 0.4841], ["N", 0.5, 0.3333, 0.4841], ["N", 0.6667, 0.6667, 0.4841], ["N", 0.8333, 1.0, 0.4841], ["N", 0.6667, 0.1667, 0.4841], ["N", 0.8333, 0.5, 0.4841], ["N", 0.0, 0.8333, 0.4841], ["N", 1.0, 0.3333, 0.4841], ["Ga", 0.1667, 0.6667, 0.4414], ["Ga", 0.3333, 1.0, 0.4414], ["Ga", 0.1667, 0.1667, 0.4414], ["Ga", 0.3333, 0.5, 0.4414], ["Ga", 0.5, 0.8333, 0.4414], ["Ga", 0.5, 0.3333, 0.4414], ["Ga", 0.6667, 0.6667, 0.4414], ["Ga", 0.8333, 1.0, 0.4414], ["Ga", 0.6667, 0.1667, 0.4414], ["Ga", 0.8333, 0.5, 0.4414], ["Ga", 0.0, 0.8333, 0.4414], ["Ga", 1.0, 0.3333, 0.4414], ["N", 0.0, 0.5, 0.4275], ["N", 0.1667, 0.8333, 0.4275], ["N", 0.0, 0.0, 0.4275], ["N", 0.1667, 0.3333, 0.4275], ["N", 0.3333, 0.6667, 0.4275], ["N", 0.3333, 0.1667, 0.4275], ["N", 0.5, 0.5, 0.4275], ["N", 0.6667, 0.8333, 0.4275], ["N", 0.5, 0.0, 0.4275], ["N", 0.6667, 0.3333, 0.4275], ["N", 0.8333, 0.6667, 0.4275], ["N", 0.8333, 0.1667, 0.4275], ["Ga", 0.0, 0.5, 0.3849], ["Ga", 0.1667, 0.8333, 0.3849], ["Ga", 0.0, 0.0, 0.3849], ["Ga", 0.1667, 0.3333, 0.3849], ["Ga", 0.3333, 0.6667, 0.3849], ["Ga", 0.3333, 0.1667, 0.3849], ["Ga", 0.5, 0.5, 0.3849], ["Ga", 0.6667, 0.8333, 0.3849], ["Ga", 0.5, 0.0, 0.3849], ["Ga", 0.6667, 0.3333, 0.3849], ["Ga", 0.8333, 0.6667, 0.3849], ["Ga", 0.8333, 0.1667, 0.3849], ["N", 0.1667, 0.6667, 0.3709], ["N", 0.3333, 1.0, 0.3709], ["N", 0.1667, 0.1667, 0.3709], ["N", 0.3333, 0.5, 0.3709], ["N", 0.5, 0.8333, 0.3709], ["N", 0.5, 0.3333, 0.3709], ["N", 0.6667, 0.6667, 0.3709], ["N", 0.8333, 1.0, 0.3709], ["N", 0.6667, 0.1667, 0.3709], ["N", 0.8333, 0.5, 0.3709], ["N", 0.0, 0.8333, 0.3709], ["N", 1.0, 0.3333, 0.3709], ["H", 0.3333, 1.0, 0.3487], ["H", 0.1667, 0.1667, 0.3487], ["H", 0.3333, 0.5, 0.3487], ["H", 0.5, 0.8333, 0.3487], ["H", 0.6667, 0.6667, 0.3487], ["H", 0.6667, 0.1667, 0.3487], ["H", 0.8333, 0.5, 0.3487], ["H", 0.0, 0.8333, 0.3487], ["H", 1.0, 0.3333, 0.3487], ["Ga", 0.0017, 0.4956, 0.0017], ["Ga", 0.17, 0.8326, 0.0014], ["Ga", 0.998, 0.9977, 0.0011], ["Ga", 0.172, 0.3403, 0.9987], ["Ga", 0.3351, 0.6702, 0.9971], ["Ga", 0.3365, 0.1641, 0.9991], ["Ga", 0.4997, 0.4968, 0.9985], ["Ga", 0.667, 0.8315, 0.0005], ["Ga", 0.5077, 0.0016, 0.9987], ["Ga", 0.67, 0.3339, 0.999], ["Ga", 0.8384, 0.6652, 0.0043], ["Ga", 0.8374, 0.1615, 0.0012], ["N", 0.1683, 0.6654, 0.0144], ["N", 0.3377, 0.9987, 0.0133], ["N", 0.1686, 0.1675, 0.0125], ["N", 0.3381, 0.5048, 0.0132], ["N", 0.5023, 0.8334, 0.0135], ["N", 0.5014, 0.3316, 0.0133], ["N", 0.6679, 0.664, 0.0136], ["N", 0.8329, 0.9948, 0.0154], ["N", 0.6723, 0.1683, 0.0136], ["N", 0.8348, 0.4961, 0.0153], ["N", 0.0052, 0.8361, 0.015], ["N", 0.0027, 0.3304, 0.014], ["Ga", 0.1677, 0.6665, 0.0565], ["Ga", 0.3345, 0.0003, 0.0561], ["Ga", 0.1675, 0.1676, 0.0557], ["Ga", 0.3342, 0.5013, 0.0557], ["Ga", 0.4996, 0.8332, 0.0559], ["Ga", 0.5003, 0.3335, 0.0559], ["Ga", 0.6656, 0.666, 0.0564], ["Ga", 0.8329, 0.9991, 0.0572], ["Ga", 0.6671, 0.1669, 0.0561], ["Ga", 0.833, 0.4981, 0.0572], ["Ga", 0.0014, 0.8346, 0.0573], ["Ga", 0.0007, 0.3328, 0.0566], ["N", 0.0, 0.5, 0.0705], ["N", 0.1667, 0.8333, 0.0705], ["N", 0.0, 0.0, 0.0705], ["N", 0.1667, 0.3333, 0.0705], ["N", 0.3333, 0.6667, 0.0705], ["N", 0.3333, 0.1667, 0.0705], ["N", 0.5, 0.5, 0.0705], ["N", 0.6667, 0.8333, 0.0705], ["N", 0.5, 0.0, 0.0705], ["N", 0.6667, 0.3333, 0.0705], ["N", 0.8333, 0.6667, 0.0705], ["N", 0.8333, 0.1667, 0.0705], ["Ga", 0.0, 0.5, 0.1131], ["Ga", 0.1667, 0.8333, 0.1131], ["Ga", 0.0, 0.0, 0.1131], ["Ga", 0.1667, 0.3333, 0.1131], ["Ga", 0.3333, 0.6667, 0.1131], ["Ga", 0.3333, 0.1667, 0.1131], ["Ga", 0.5, 0.5, 0.1131], ["Ga", 0.6667, 0.8333, 0.1131], ["Ga", 0.5, 0.0, 0.1131], ["Ga", 0.6667, 0.3333, 0.1131], ["Ga", 0.8333, 0.6667, 0.1131], ["Ga", 0.8333, 0.1667, 0.1131], ["N", 0.1667, 0.6667, 0.1271], ["N", 0.3333, 1.0, 0.1271], ["N", 0.1667, 0.1667, 0.1271], ["N", 0.3333, 0.5, 0.1271], ["N", 0.5, 0.8333, 0.1271], ["N", 0.5, 0.3333, 0.1271], ["N", 0.6667, 0.6667, 0.1271], ["N", 0.8333, 1.0, 0.1271], ["N", 0.6667, 0.1667, 0.1271], ["N", 0.8333, 0.5, 0.1271], ["N", 0.0, 0.8333, 0.1271], ["N", 1.0, 0.3333, 0.1271], ["Ga", 0.1667, 0.6667, 0.1697], ["Ga", 0.3333, 1.0, 0.1697], ["Ga", 0.1667, 0.1667, 0.1697], ["Ga", 0.3333, 0.5, 0.1697], ["Ga", 0.5, 0.8333, 0.1697], ["Ga", 0.5, 0.3333, 0.1697], ["Ga", 0.6667, 0.6667, 0.1697], ["Ga", 0.8333, 1.0, 0.1697], ["Ga", 0.6667, 0.1667, 0.1697], ["Ga", 0.8333, 0.5, 0.1697], ["Ga", 0.0, 0.8333, 0.1697], ["Ga", 1.0, 0.3333, 0.1697], ["N", 0.0, 0.5, 0.1837], ["N", 0.1667, 0.8333, 0.1837], ["N", 0.0, 0.0, 0.1837], ["N", 0.1667, 0.3333, 0.1837], ["N", 0.3333, 0.6667, 0.1837], ["N", 0.3333, 0.1667, 0.1837], ["N", 0.5, 0.5, 0.1837], ["N", 0.6667, 0.8333, 0.1837], ["N", 0.5, 0.0, 0.1837], ["N", 0.6667, 0.3333, 0.1837], ["N", 0.8333, 0.6667, 0.1837], ["N", 0.8333, 0.1667, 0.1837], ["Ga", 0.0, 0.5, 0.2263], ["Ga", 0.1667, 0.8333, 0.2263], ["Ga", 0.0, 0.0, 0.2263], ["Ga", 0.1667, 0.3333, 0.2263], ["Ga", 0.3333, 0.6667, 0.2263], ["Ga", 0.3333, 0.1667, 0.2263], ["Ga", 0.5, 0.5, 0.2263], ["Ga", 0.6667, 0.8333, 0.2263], ["Ga", 0.5, 0.0, 0.2263], ["Ga", 0.6667, 0.3333, 0.2263], ["Ga", 0.8333, 0.6667, 0.2263], ["Ga", 0.8333, 0.1667, 0.2263], ["N", 0.1667, 0.6667, 0.2402], ["N", 0.3333, 1.0, 0.2402], ["N", 0.1667, 0.1667, 0.2402], ["N", 0.3333, 0.5, 0.2402], ["N", 0.5, 0.8333, 0.2402], ["N", 0.5, 0.3333, 0.2402], ["N", 0.6667, 0.6667, 0.2402], ["N", 0.8333, 1.0, 0.2402], ["N", 0.6667, 0.1667, 0.2402], ["N", 0.8333, 0.5, 0.2402], ["N", 0.0, 0.8333, 0.2402], ["N", 1.0, 0.3333, 0.2402], ["H", 0.3333, 1.0, 0.2625], ["H", 0.1667, 0.1667, 0.2625], ["H", 0.3333, 0.5, 0.2625], ["H", 0.5, 0.8333, 0.2625], ["H", 0.6667, 0.6667, 0.2625], ["H", 0.6667, 0.1667, 0.2625], ["H", 0.8333, 0.5, 0.2625], ["H", 0.0, 0.8333, 0.2625], ["H", 1.0, 0.3333, 0.2625], ["Ge", 0.4889, 0.6542, 0.6649], ["Y", 0.9051, 0.6687, 0.7482], ["Y", 0.3329, 0.8579, 0.7503], ["O", 0.4203, 0.0708, 0.76], ["Ge", 0.2944, 0.5861, 0.778], ["O", 0.5565, 0.188, 0.7079], ["Y", 0.2906, 0.6643, 0.8589], ["Y", 0.976, 0.5337, 0.8119], ["Ge", 0.9769, 0.3261, 0.6676], ["O", 0.2554, 0.02, 0.6929], ["O", 0.524, 0.0154, 0.9591], ["O", 0.1961, 0.5667, 0.8101], ["O", 0.8116, 0.7527, 0.8549], ["O", 0.1193, 0.3159, 0.6475], ["O", 0.3442, 0.3203, 0.7118], ["O", 0.4985, 0.6891, 0.8489], ["Y", 0.6756, 0.0944, 0.6865], ["O", 0.3616, 0.4767, 0.7698], ["O", 0.6879, 0.8297, 0.9599], ["O", 0.6695, 0.3326, 0.9589], ["O", 0.9818, 0.6511, 0.9121], ["O", 0.9987, 0.0115, 0.6542], ["O", 0.6809, 0.362, 0.6513], ["O", 0.9596, 0.7856, 0.7022], ["Y", 0.9524, 0.3769, 0.7371], ["O", 0.0624, 0.1098, 0.8952], ["Y", 0.0171, 0.8976, 0.8819], ["O", 0.7507, 0.7437, 0.7443], ["Y", 0.4867, 0.3314, 0.8058], ["O", 0.0003, 0.2293, 0.7567], ["O", 0.3859, 0.8777, 0.8403], ["O", 0.3511, 0.8415, 0.7023], ["O", 0.3306, 0.1543, 0.9587], ["Y", 0.2119, 0.6018, 0.6959], ["Y", 0.8335, 0.9785, 0.7591], ["O", 0.7671, 0.0423, 0.9109], ["Y", 0.7061, 0.1829, 0.9333], ["O", 0.2236, 0.9304, 0.8941], ["Y", 0.8317, 0.8643, 0.6821], ["O", 0.3996, 0.7728, 0.8998], ["O", 0.1546, 0.8122, 0.9599], ["Ge", 0.1096, 0.9275, 0.7163], ["O", 0.5475, 0.6265, 0.9042], ["Ge", 0.5546, 0.2213, 0.745], ["O", 0.4958, 0.5099, 0.6509], ["O", 0.7052, 0.4903, 0.8986], ["O", 0.919, 0.5021, 0.7683], ["Ge", 0.3217, 0.927, 0.6729], ["O", 0.9816, 0.9956, 0.9601], ["O", 0.2626, 0.2305, 0.7999], ["Ge", 0.8277, 0.9767, 0.9411], ["Ge", 0.8685, 0.499, 0.8901], ["Ge", 0.7916, 0.7213, 0.8164], ["O", 0.9241, 0.7057, 0.7994], ["Y", 0.3375, 0.5348, 0.9274], ["O", 0.0007, 0.5009, 0.9612], ["Y", 0.8739, 0.1868, 0.8627], ["O", 0.4589, 0.6384, 0.7019], ["O", 0.4826, 0.014, 0.6537], ["O", 0.8272, 0.6944, 0.6508], ["O", 0.3339, 0.3258, 0.9109], ["O", 0.5657, 0.1885, 0.8148], ["Ge", 0.7104, 0.1965, 0.7969], ["O", 0.7007, 0.0398, 0.7872], ["Y", 0.1958, 0.2418, 0.7537], ["Y", 0.5119, 0.3329, 0.6805], ["O", 0.2078, 0.5927, 0.7461], ["Y", 0.2266, 0.2818, 0.8687], ["O", 0.8308, 0.8528, 0.9131], ["Y", 0.5851, 0.5444, 0.8639], ["O", 0.4355, 0.3211, 0.8533], ["O", 0.8455, 0.3324, 0.896], ["O", 0.6471, 0.5443, 0.8173], ["Y", 0.1616, 0.1743, 0.9384], ["O", 0.7611, 0.9878, 0.7102], ["O", 0.9598, 0.5663, 0.8581], ["O", 0.509, 0.4976, 0.9581], ["O", 0.4282, 0.7643, 0.7781], ["O", 0.5094, 0.1259, 0.9049], ["O", 0.7408, 0.8318, 0.8011], ["O", 0.8417, 0.308, 0.694], ["O", 0.8501, 0.3005, 0.8205], ["Y", 0.3843, 0.0492, 0.8611], ["O", 0.3392, 0.655, 0.6513], ["Y", 0.6193, 0.8422, 0.8879], ["O", 0.0972, 0.3652, 0.6983], ["Y", 0.4972, 0.2986, 0.9292], ["O", 0.1856, 0.8112, 0.651], ["O", 0.0649, 0.0578, 0.7204], ["Y", 0.174, 0.1995, 0.6792], ["O", 0.1327, 0.8503, 0.7473], ["O", 0.0156, 0.5801, 0.7104], ["O", 0.5419, 0.3633, 0.7583], ["O", 0.1869, 0.3579, 0.9589], ["O", 0.1615, 0.0209, 0.8429], ["Ge", 0.0072, 0.652, 0.9498], ["Y", 0.7025, 0.6509, 0.9357], ["O", 0.0372, 0.1779, 0.8365], ["Y", 0.8582, 0.5472, 0.6774], ["O", 0.7177, 0.2491, 0.759], ["Y", 0.5677, 0.868, 0.8173], ["O", 0.6378, 0.8134, 0.6527], ["O", 0.6818, 0.5107, 0.7062], ["O", 0.0069, 0.4875, 0.651], ["O", 0.0275, 0.0163, 0.7822], ["O", 0.8395, 0.1312, 0.9615], ["O", 0.6945, 0.0031, 0.8534], ["O", 0.3352, 0.2055, 0.6501], ["Ge", 0.1059, 0.0929, 0.8148], ["O", 0.3358, 0.689, 0.9577], ["Y", 0.5477, 0.5539, 0.7355], ["Y", 0.3491, 0.8943, 0.93], ["O", 0.8662, 0.6641, 0.9643], ["O", 0.2207, 0.4665, 0.8822], ["O", 0.8364, 0.1696, 0.6501]]}, "definitions": "The barrier for holes is the channel's valence edge less the insulator's, and that for electrons is the insulator's conduction edge less the channel's. By our own rule, the glass's valence edge passes over one filled level for every 20 anions, which in oxides usually puts it 0.2 to 0.7 eV under the highest, and with nitrogen can put it further. Its conduction edge passes over up to as many empty levels that are spread over fewer than ten atoms.", "run_times": ["r²SCAN and HSE06 on the channel's crystal (4 atoms): 11 s on 16 vCPUs (Intel Xeon).", "melt, quench and vibrations of the glass with PET-MAD, 6 runs (106 atoms): 1,936 to 2,156 s each on 4 vCPUs (AMD EPYC).", "r²SCAN relaxation of the glass in the DFT code, 6 runs (106 atoms): 194 to 884 s each on 16 vCPUs (Intel Xeon).", "levels of the glass in the DFT code, once with HSE06 and twice with dielectric-dependent PBE0, 6 runs (106 atoms): 244 to 779 s each on 16 vCPUs (AMD EPYC, Intel Xeon).", "melt and quench of the insulator on the channel with PET-MAD, 10 runs (283 atoms): 677 to 1,886 s each on 16 vCPUs (AMD EPYC, Intel Xeon).", "r²SCAN relaxation of the stack in the DFT code, 10 runs (373 atoms): 319 to 857 s each on 16 vCPUs (AMD EPYC, Intel Xeon)."]}